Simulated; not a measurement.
{"formula": "RbAg(HF2)2", "space_group": "I222", "property": "Bader charges", "method": {"name": "r²SCAN, with Bader's analysis of the density", "program": "our DFT code", "known_error": "In our tests on over 100 crystals, our DFT code's and VASP's mean charges of an element differed by 0.01 e in the median, and by about 0.3 e at most, in perchlorates, where our DFT code's match a calculation with all the electrons."}, "notes": ["A Bader charge is not an oxidation state: in a salt it's usually smaller, and in an alloy it also counts how the atoms share the space.", "Our own script averages the atoms' charges, and gives any maximum of the density on a bond between two like atoms of a non-metal or metalloid to those atoms.", "The remaining notes are on the crystal's structure and ground state.", "r²SCAN puts Cu's and Ag's filled d levels too high, so such a compound's gap is typically 1 to 2 eV too narrow, and can close."], "values": {"mean_charges_e": {"Rb": 0.91, "Ag": 0.78, "H": 0.73, "F": -0.79}, "mean_basin_volumes_Å3": {"Rb": 24.1, "Ag": 22.3, "H": 0.9, "F": 15.6}}, "structure": {"cell": {"a": 5.273, "b": 6.033, "c": 7.045}, "sites": [["Rb", "2a", 0, 0, 0], ["Ag", "2c", 0, 0, 0.5], ["H", "4j", 0, 0.5, 0.2008], ["F", "8k", 0.1665, 0.38, 0.7977]], "relaxed_in": "r²SCAN", "starting_structure": "a calculated one from the Alexandria database"}, "ground_state": {"method": "r²SCAN", "program": "our DFT code", "energy_above_hull_meV_per_atom": 36, "magnetic_order": "none"}, "run_times": {"this_property": ["Our DFT code, r²SCAN single point with Bader charges (8 atoms, 7×7×7 k-mesh): 10 s on 4 vCPUs (Intel Xeon)."]}}